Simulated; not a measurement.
{"formula": "Ti2Co2Zn", "space_group": "P4/mbm", "property": "magnetic moments under pressure", "method": {"name": "r²SCAN, from cells of slightly less and more volume with the shape and atoms relaxed, at 0 K", "program": "dft", "known_error": "In our tests of r²SCAN on three strongly magnetic metals, the net moment's fall with pressure was within 12% of the measured one in two of them, but three times too small in YFe₂, and in 29 crystals whose d ln m/d ln V was 1 or more, another meta-GGA found no magnetic order in half, and typically differed by a factor of two in the rest."}, "notes": ["The remaining notes are on the crystal's structure and ground state.", "r²SCAN puts the magnetic metals Cr, Fe and Co too low in energy beside many of their compounds, so one that has been made can seem unstable, most of all where that element is among its competing phases.", "r²SCAN can give a metal moments that are too large, or that the real one lacks, and can choose the wrong order."], "values": {"log_moment_slope_with_log_volume": 5.49, "hydrostatic_bulk_modulus_GPa": 142}, "structure": {"cell": {"a": 6.807, "c": 2.908}, "sites": [["Ti", "4g", 0.1623, 0.6623, 0], ["Co", "4h", 0.3635, 0.8635, 0.5], ["Zn", "2b", 0, 0, 0.5]], "relaxed_in": "r²SCAN", "starting_structure": "a calculated one from the Alexandria database"}, "ground_state": {"method": "r²SCAN", "program": "dft", "energy_above_hull_meV_per_atom": 143, "magnetic_order": "antiferromagnetic"}, "notes_on_the_results": {"notes": ["With 2% less and more volume (steps of 0.02 in ln V), and the shape and atoms relaxed, in the same magnetic order, the pressure changes by +2.97 and −2.70 GPa, which is a bulk modulus of 142 GPa. Each 1% of volume changes a by 0.30% and c by 0.40%.", "The integral of the spin density's size, which is 0.42 μB per atom, changes by −11.11% when squeezed and by +10.86% when stretched, so d ln m/d ln V is 5.49."]}, "run_times": {"this_property": ["r²SCAN relaxation in a fixed cell, 5 runs (10 atoms, 600 k-points, spin-polarised): from 27 s (4 steps) to 51 s (2 steps) on 16 vCPUs, summing to 3.2 min."]}}